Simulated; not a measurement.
{"formula": "HoPdGa", "space_group": "Pnma", "property": "Bader charges", "method": {"name": "r²SCAN, with Bader's analysis of the density", "program": "our DFT code", "known_error": "In our tests on ten compounds of lanthanides with 4f in the core, our DFT code's charge on the lanthanide was 0.03 to 0.08 e higher than VASP's, and no other element's differed by more."}, "notes": ["A Bader charge is not an oxidation state: in a salt it's usually smaller, and in an alloy it also counts how the atoms share the space.", "Our own script averages the atoms' charges, and gives any maximum of the density on a bond between two like atoms of a non-metal or metalloid to those atoms.", "Electrons between the atoms, as in an electride, count as an atom's unless the density has a maximum there.", "The remaining notes are on the crystal's structure and ground state.", "Ho is calculated as trivalent, with its 4f electrons held in the core, so their moment and levels are left out. Its PAW file is pslibrary's, regenerated with an added f projector that was set by agreement with VASP."], "caution": "The crystal's structure or ground state is in some doubt; see the notes after the results.", "values": {"mean_charges_e": {"Ho": 1.59, "Pd": -1.34, "Ga": -0.25}, "mean_basin_volumes_Å3": {"Ho": 16.3, "Pd": 23.3, "Ga": 17.9}}, "structure": {"cell": {"a": 6.884, "b": 4.431, "c": 7.552}, "sites": [["Ho", "4c", 0.0162, 0.25, 0.2004], ["Pd", "4c", 0.2829, 0.25, 0.9056], ["Ga", "4c", 0.179, 0.25, 0.5773]], "relaxed_in": "r²SCAN", "starting_structure": "a calculated one from the Materials Project"}, "ground_state": {"method": "r²SCAN", "program": "our DFT code", "energy_above_hull_meV_per_atom": 0, "magnetic_order_without_4f_moments": "none"}, "notes_on_the_results": {"notes": ["The remaining notes are on the crystal's structure and ground state.", "Learned potentials relaxed some other structures of this formula and put them higher, and DFT didn't calculate them, so one may still be lower."]}, "run_times": {"this_property": ["Our DFT code, r²SCAN single point with Bader charges (12 atoms, 400 k-points): 20 s on 16 vCPUs (AMD EPYC)."]}}